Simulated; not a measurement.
{"material": "amorphous Ge₄₀S₃₄Se₂₆", "family": "selector and phase-change alloys", "design": {"base": "Ge", "second": "Se", "second_percent": 26, "third": "S", "third_percent": 34, "fourth": null, "fourth_percent": 0}, "nominal_atomic_percent": {"Ge": 40.0, "S": 34.0, "Se": 26.0}, "method": "One cell of this glass, which learned potentials quenched from the melt and DFT then relaxed. One cell's values scatter about the glass's. The melts were cooled under a load, which was chosen to bring six trial glasses near their measured densities. So fast a quench leaves more disorder than a real glass has, and the composition may really crystallise or unmix. VASP then calculated the cells in r²SCAN+rVV10 at one k-point, without spin. A cell counts as relaxed if no force is over 0.15 eV/Å. A learned potential proposes how the ions follow a strain or a field, and directions in which it slides are pinned. That can leave one cell's modulus a fifth too high. The moduli are Voigt's averages, an upper bound. Neighbours are counted within 0.4 Å of the sum of their covalent radii but not across four-membered rings, and their means are over the atoms. The mean bond length averages each kind of bond's median. The formation energy is from the elements' crystals and molecules, whose runs had their own cutoff and k-meshes, with no correction. The electrons' responses are plain r²SCAN's. The spectrum is of independent electrons on a finer mesh, with the empty bands raised by HSE06's shift. Tauc's line is fitted where α is 100,000 to 400,000 per cm. The index is at 1550 nm, from that spectrum alone. The index leaves out the defects' absorption, below the Tauc gap or under 0.25 eV in r²SCAN. A nearly gapless cell's index can be a fifth from the others'.", "check_against_measurements": {"summary": "Against measurements on chalcogenide films and glasses, this method's mean error, and its root-mean-square error in a change, were: density 3% low and 4% (32 cases, and 1 with no value); Young's modulus 14% low and 20% (32 cases); index 7% high and 11% (18 cases); dielectric constant κ 4% high and 24% (8 cases, and 2 with no value); Tauc gap 22% low and 29% (27 cases). Over amorphous materials of all sorts, they were 1% high and 2% for 50 bond lengths, and 1% high and 13% for 53 coordination numbers. Between like materials the Tauc gap did no better than predicting no change. There were too few cases to judge dielectric constant κ. No formation energy or thermal conductivity was compared.", "properties": {"density": {"bar": "met", "least_change_taken_as_resolved": "10%"}, "Young's modulus": {"bar": "missed, with an error in a change of 20%, against a bar of 13% and 44% for predicting no change", "least_change_taken_as_resolved": "22%"}, "refractive index": {"bar": "missed, with an error in a change of 11%, against a bar of 3.5% and 22% for predicting no change", "least_change_taken_as_resolved": "13%"}, "mean bond length": {"bar": "missed, with an error in a change of 2.7% among films, against a bar of 2% and 22% for predicting no change", "least_change_taken_as_resolved": "4%"}, "mean coordination number": {"bar": "missed, with an error in a change of 13% (15% among films), against a bar of 10% and 69% for predicting no change", "least_change_taken_as_resolved": "17%"}}, "failed": {"Tauc gap, between like materials": "an error in a change of 29%, against a bar of 9% and 24% for predicting no change"}}, "atoms_in_the_cell": {"Ge": 40, "S": 34, "Se": 26}, "density_g_per_cm3": 3.798, "youngs_modulus_gpa": 25.232, "mean_coordination": 2.78, "mean_bond_length_angstrom": 2.337, "formation_energy_ev_per_atom": -0.213, "static_dielectric_constant": 13.506, "refractive_index": 2.642, "tauc_gap_ev": 1.604, "bulk_modulus_gpa": 16.484, "shear_modulus_gpa": 10.134, "electronic_dielectric_constant": 7.872, "hse06_gap_between_levels_at_gamma_ev": 0.697, "failures": [], "structure_from_the_learned_potential": {"cubic_cell_side_angstrom": 13.822, "positions_angstrom": {"Ge": [[4.373, 9.225, 9.162], [8.748, 7.197, 6.349], [4.81, 2.457, 8.288], [2.873, 1.093, 2.176], [11.734, 3.381, 11.208], [10.147, 1.549, 3.069], [5.93, 4.167, 9.642], [5.289, 0.372, 0.297], [2.687, 11.503, 2.085], [7.157, 9.817, 1.272], [8.524, 1.655, 8.857], [11.264, 8.748, 10.615], [1.475, 2.635, 9.342], [12.497, 6.992, 6.188], [1.07, 6.058, 11.116], [13.684, 2.374, 12.536], [11.497, 10.139, 4.501], [8.881, 7.932, 9.878], [5.486, 3.757, 0.39], [12.383, 4.198, 8.504], [10.298, 1.338, 6.013], [0.212, 12.849, 4.159], [9.616, 11.819, 2.681], [1.305, 9.54, 5.086], [6.116, 6.91, 12.518], [4.232, 10.61, 13.059], [3.81, 4.415, 3.26], [9.14, 7.607, 13.712], [5.931, 4.81, 6.213], [12.1, 0.556, 8.823], [11.06, 3.946, 0.74], [1.041, 5.335, 1.195], [5.632, 12.476, 8.391], [3.672, 11.659, 6.107], [12.519, 7.127, 13.485], [6.943, 9.081, 8.69], [6.339, 6.498, 2.582], [1.035, 0.046, 12.103], [12.899, 11.524, 10.917], [0.694, 8.982, 8.537]], "S": [[10.013, 3.724, 12.628], [9.437, 6.392, 8.28], [11.849, 1.866, 4.498], [13.362, 2.161, 7.838], [3.564, 9.667, 5.142], [5.78, 12.426, 6.169], [3.588, 11.344, 8.518], [12.66, 7.733, 8.295], [7.874, 9.501, 13.047], [3.315, 5.85, 1.637], [0.763, 7.523, 0.224], [10.988, 10.157, 2.22], [5.716, 3.446, 2.842], [9.872, 2.96, 7.435], [6.123, 2.588, 6.469], [11.242, 8.932, 13.021], [0.595, 10.595, 3.263], [11.491, 6.072, 1.356], [9.488, 3.495, 2.236], [5.863, 5.896, 8.159], [10.624, 7.797, 5.105], [7.97, 3.496, 10.152], [3.359, 1.57, 0.04], [10.939, 11.007, 10.104], [1.124, 13.494, 2.0], [4.142, 9.04, 11.405], [7.499, 11.902, 1.929], [2.2, 11.224, 13.591], [2.799, 2.624, 7.45], [12.271, 4.838, 6.216], [7.343, 8.93, 6.47], [0.81, 4.884, 9.003], [8.298, 6.492, 11.493], [7.153, 5.582, 0.531]], "Se": [[12.388, 6.018, 11.388], [5.195, 0.555, 9.684], [12.837, 2.419, 0.979], [4.839, 13.646, 2.611], [2.36, 13.433, 5.426], [2.71, 7.709, 8.316], [10.689, 13.645, 1.584], [7.903, 5.416, 4.946], [0.586, 9.644, 10.821], [8.14, 8.272, 2.725], [4.822, 9.338, 1.197], [1.53, 4.116, 12.661], [12.898, 12.561, 12.98], [2.051, 2.801, 3.536], [4.765, 4.977, 11.486], [7.035, 1.794, 13.638], [9.507, 11.509, 5.0], [0.631, 7.294, 4.848], [0.218, 13.182, 9.591], [10.604, 1.168, 10.535], [8.419, 1.037, 4.586], [3.917, 5.635, 5.296], [10.972, 13.157, 7.155], [7.399, 11.337, 9.405], [5.679, 12.413, 12.551], [0.467, 10.741, 6.966]]}}, "structure_relaxed_by_dft": {"cubic_cell_side_angstrom": 13.828, "positions_angstrom": {"Ge": [[4.345, 9.268, 9.176], [8.79, 7.174, 6.387], [4.825, 2.468, 8.296], [2.832, 1.053, 2.151], [11.762, 3.331, 11.268], [10.147, 1.564, 3.068], [5.933, 4.209, 9.619], [5.272, 0.357, 0.27], [2.685, 11.511, 2.127], [7.155, 9.82, 1.264], [8.521, 1.647, 8.834], [11.252, 8.755, 10.628], [1.465, 2.638, 9.387], [12.505, 7.001, 6.202], [1.07, 6.094, 11.057], [13.743, 2.36, 12.552], [11.459, 10.2, 4.546], [8.922, 7.916, 9.885], [5.474, 3.757, 0.403], [12.37, 4.235, 8.511], [10.33, 1.338, 6.018], [0.108, 12.754, 4.14], [9.59, 11.853, 2.683], [1.309, 9.522, 5.11], [6.19, 6.966, 12.501], [4.242, 10.61, 13.054], [3.798, 4.401, 3.248], [9.155, 7.624, 13.717], [5.953, 4.811, 6.179], [12.131, 0.545, 8.796], [11.095, 3.927, 0.751], [1.045, 5.361, 1.192], [5.617, 12.506, 8.422], [3.645, 11.68, 6.131], [12.548, 7.107, 13.447], [6.925, 9.063, 8.749], [6.342, 6.529, 2.626], [1.056, 0.008, 12.088], [12.889, 11.53, 10.906], [0.674, 8.986, 8.57]], "S": [[10.019, 3.656, 12.668], [9.493, 6.336, 8.306], [11.878, 1.851, 4.488], [13.379, 2.185, 7.867], [3.578, 9.675, 5.172], [5.741, 12.5, 6.19], [3.546, 11.435, 8.518], [12.598, 7.8, 8.292], [7.923, 9.534, 13.041], [3.294, 5.901, 1.672], [0.784, 7.54, 0.193], [11.014, 10.213, 2.256], [5.716, 3.435, 2.831], [9.927, 2.974, 7.443], [6.136, 2.584, 6.47], [11.261, 8.923, 13.021], [0.545, 10.514, 3.273], [11.582, 6.047, 1.346], [9.513, 3.534, 2.264], [5.915, 5.92, 8.11], [10.635, 7.772, 5.098], [7.956, 3.483, 10.162], [3.297, 1.492, 13.823], [10.925, 11.002, 10.085], [1.071, 13.456, 1.996], [4.005, 9.05, 11.409], [7.479, 11.921, 1.889], [2.233, 11.29, 13.626], [2.795, 2.518, 7.491], [12.302, 4.83, 6.231], [7.437, 8.949, 6.529], [0.843, 4.902, 8.952], [8.41, 6.479, 11.54], [7.13, 5.608, 0.559]], "Se": [[12.379, 5.988, 11.325], [5.324, 0.612, 9.722], [12.883, 2.412, 0.993], [4.81, 13.62, 2.586], [2.29, 13.394, 5.391], [2.69, 7.722, 8.33], [10.65, 13.676, 1.564], [7.919, 5.436, 4.921], [0.599, 9.676, 10.846], [8.122, 8.314, 2.764], [4.821, 9.306, 1.172], [1.545, 4.139, 12.641], [12.887, 12.568, 12.971], [2.023, 2.791, 3.498], [4.752, 5.112, 11.391], [7.04, 1.773, 13.699], [9.439, 11.554, 4.998], [0.672, 7.251, 4.919], [0.227, 13.138, 9.526], [10.653, 1.177, 10.538], [8.427, 1.069, 4.607], [3.9, 5.59, 5.306], [10.984, 13.144, 7.14], [7.373, 11.348, 9.434], [5.703, 12.398, 12.55], [0.46, 10.737, 6.983]]}}, "run_times": ["melt and quench on a learned NEP in LAMMPS, and an anneal on PET-MAD-S 1.6, 6 runs (100 atoms): 842 to 1,342 s each on 4 vCPUs (AMD EPYC, Intel Xeon).", "r²SCAN+rVV10 relaxation in VASP, 6 runs (100 atoms): 460 to 1,731 s each on 16 vCPUs (AMD EPYC, Intel Xeon).", "r²SCAN response to a field in VASP, 4 runs (100 atoms): 2,198 to 3,121 s each on 16 vCPUs (AMD EPYC).", "r²SCAN+rVV10 force constants in VASP, 4 runs (100 atoms): 432 to 621 s each on 16 vCPUs (AMD EPYC, Intel Xeon).", "r²SCAN+rVV10 elastic constants in VASP, 6 runs (100 atoms): 660 to 1,200 s each on 16 vCPUs (AMD EPYC, Intel Xeon).", "HSE06 levels in VASP, 4 runs (100 atoms): 195 to 243 s each on 16 vCPUs (AMD EPYC, Intel Xeon).", "r²SCAN optical spectrum in VASP, 4 runs (100 atoms): 324 to 712 s each on 16 vCPUs (AMD EPYC, Intel Xeon)."]}